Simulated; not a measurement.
{"material": "amorphous Ti₅₈Ta₄₂ oxide", "nominal_atomic_percent": {"O": 68.85, "Ta": 13.08, "Ti": 18.07}, "how_its_cells_were_made": "The learned potential PET-MAD-S 1.6 cooled 6 melts of about 100 atoms (starting temperature 3900 to 4100 K) at 86 to 91 K/ps, with its pressure corrected to DFT's, to 45% of their starting temperature, and then to 300 K in a few ps. VASP, in r²SCAN+rVV10 without spin, then relaxed each glass's atoms and volume at 0 K. Springs kept the hot anions from pairing. So fast a quench leaves more disorder than a real glass has, and the composition may really crystallise or unmix.", "cell": "Number 1 of 6. One cell's values scatter about the glass's.", "atoms_in_the_cell": {"O": 71, "Ta": 14, "Ti": 18}, "structure": {"method": "A learned potential's quench, last relaxed in r²SCAN+rVV10 by our DFT code.", "cubic_cell_side_angstrom": 10.73, "positions_angstrom": {"O": [[6.6, 9.01, 0.93], [5.08, 10.48, 10.46], [2.12, 1.56, 8.77], [2.03, 1.07, 5.26], [7.25, 4.05, 3.47], [5.51, 6.6, 7.59], [6.53, 6.67, 5.23], [4.79, 10.7, 5.14], [4.59, 4.74, 10.21], [7.11, 8.76, 3.63], [10.42, 2.87, 5.05], [9.01, 5.15, 9.71], [9.4, 2.54, 8.81], [0.67, 1.3, 2.43], [4.59, 7.27, 10.5], [5.56, 2.16, 1.04], [1.6, 2.97, 6.95], [5.81, 4.38, 5.82], [8.84, 1.81, 3.47], [6.89, 1.59, 4.8], [0.51, 8.09, 5.89], [5.32, 0.33, 7.9], [2.12, 4.52, 9.54], [2.41, 7.12, 8.61], [7.12, 4.34, 0.61], [10.64, 9.13, 10.53], [2.24, 9.9, 9.78], [8.19, 10.34, 10.33], [3.28, 0.77, 3.14], [2.86, 1.07, 0.42], [4.45, 2.39, 9.06], [0.76, 9.87, 7.63], [2.45, 9.2, 4.32], [0.84, 4.61, 3.47], [9.67, 3.73, 1.43], [6.86, 1.58, 9.7], [3.57, 4.76, 7.26], [7.88, 6.29, 2.34], [3.5, 6.0, 4.42], [1.49, 7.13, 3.17], [8.27, 3.55, 6.16], [10.24, 0.99, 6.63], [2.91, 3.36, 1.93], [9.62, 8.55, 2.29], [8.48, 7.36, 0.18], [10.23, 7.6, 8.46], [8.98, 10.01, 8.1], [9.3, 5.84, 4.88], [6.36, 0.28, 2.68], [6.77, 3.79, 8.52], [8.82, 8.12, 6.31], [2.77, 3.49, 4.59], [8.4, 10.55, 5.38], [1.43, 9.66, 1.9], [10.38, 4.79, 7.32], [10.44, 1.09, 0.13], [7.6, 1.41, 7.25], [1.17, 5.86, 5.77], [8.13, 5.91, 7.16], [1.67, 7.49, 0.08], [2.89, 5.78, 1.38], [4.98, 2.52, 3.44], [10.71, 10.2, 4.57], [7.12, 8.22, 8.84], [6.27, 9.11, 6.24], [4.45, 2.29, 6.44], [10.53, 6.15, 1.28], [4.41, 9.02, 8.55], [7.96, 1.62, 1.29], [3.69, 7.84, 6.15], [3.04, 10.65, 7.26]], "Ta": [[8.75, 4.18, 8.15], [6.64, 10.28, 4.63], [5.91, 3.47, 10.24], [3.06, 6.09, 10.25], [0.55, 7.82, 1.67], [10.08, 6.51, 6.43], [8.97, 8.64, 9.6], [2.21, 7.48, 5.0], [6.9, 2.21, 2.93], [2.55, 4.88, 3.04], [8.82, 5.37, 0.89], [10.0, 9.69, 6.33], [1.5, 0.04, 3.66], [7.49, 5.01, 5.06]], "Ti": [[5.57, 8.61, 9.93], [9.8, 1.97, 1.7], [2.84, 3.43, 8.31], [1.27, 8.4, 9.08], [1.03, 3.93, 5.39], [4.44, 9.54, 6.73], [6.68, 0.23, 0.63], [8.89, 1.82, 5.44], [1.22, 0.13, 0.41], [3.81, 1.88, 1.78], [4.67, 5.73, 6.21], [3.69, 0.33, 9.13], [8.43, 0.98, 8.85], [6.95, 7.46, 6.96], [7.85, 8.08, 2.09], [5.84, 2.0, 7.61], [1.44, 0.97, 7.13], [3.84, 1.88, 4.8]]}}, "density": {"method": "The volume that VASP's r²SCAN+rVV10 gave after the learned potential's quench.", "known_error": "It was 4% from the measured density (root mean square) in 45 oxide glasses and dense films.", "g_per_cm3": 6.09}, "thermal_conductivity": {"method": "Calculated by the harmonic theory of Allen and Feldman, in r²SCAN+rVV10 without spin, by our plane-wave PAW DFT code. That relaxed the cell's atoms again at its volume, to 0.003 eV/Å, and found its force constants by perturbation theory, at 500 eV and Γ. They were interpolated to 4×4×4 wavevectors, with the long-ranged forces of the Born charges. A mode's diffusivity sums its couplings to the others by the heat flux, and we gave that sum's delta function a Gaussian's standard deviation of 1.2 meV, which is four spacings of the lower half of the modes. The modes have Bose–Einstein statistics, and the structure is frozen at every temperature. Anharmonicity, the long free paths of sound waves, any electrons' heat and a film's interfaces are left out.", "known_error": "It usually reads low, and it failed its check on films. For about 55 bulk oxide glasses at room temperature, it gave a median 0.8 of the measured value, and 0.65 to 1.1 for eight in ten. About a quarter of those were measured as diffusivities, which we multiplied by our own heat capacities. For 19 oxide and nitride films the median was 0.8 too, but that range was 0.5 to 1.6, and it predicted the changes between one laboratory's films no better than assuming none. In–Zn and In–Ga–Zn oxides read 0.45 to 0.75, and no oxide of Hf or Zr could be checked. Other temperatures are nearly unchecked, and the cold values can be much lower still, as Si₃N₄'s was at 100 K.", "at_300_k_w_per_m_k": 0.903, "along_x_y_and_z_at_300_k_w_per_m_k": [0.93, 0.946, 0.832], "by_temperature_w_per_m_k": {"100 K": 0.395, "150 K": 0.582, "200 K": 0.723, "250 K": 0.827, "300 K": 0.903, "400 K": 1.0, "500 K": 1.06, "600 K": 1.09}}, "dielectric_response": {"method": "Perturbation theory in r²SCAN+rVV10 by our DFT code, on a shifted 2×2×2 mesh, with the ions' part from the harmonic modes at Γ. One soft mode can dominate that part in a cell.", "known_error": "These weren't themselves checked against measurements. In 356 oxide cells both constants were a median 2% above those of a method in VASP, whose static constant erred by about 25% against measured oxides. That one was 1.6 to 1.8 times too high for five of nine films with much La or Zr, and only 0.4 to 0.6 of the four highest measured constants, those of Nb₂O₅, SrTa₂O₆, LaLuO₃ and a bismuth borate.", "electronic_dielectric_constant": 5.22, "static_dielectric_constant": 26.6, "mean_born_charges_e": {"O": -2.63, "Ta": 6.63, "Ti": 5.2}}, "run_times": ["r²SCAN+rVV10 relaxation, perturbation theory with a field and Allen–Feldman sums in our DFT code (103 atoms): 467 s on 16 vCPUs (AMD EPYC)."]}